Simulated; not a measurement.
{"formula": "CaLa2Rh2", "space_group": "P4/mbm", "property": "electric field gradients and quadrupole couplings", "method": {"name": "r²SCAN", "program": "dft", "known_error": "In our tests on 74 crystals, 83 quadrupole couplings of various elements lay typically 10% from the measured ones, and within 25% four times in five, though small ones can be far off."}, "notes": ["The gradients are for atoms at rest. Vzz is the tensor's principal value of largest size. A coupling is the size of eQVzz/h, for the isotope's tabulated quadrupole moment Q (Stone, IAEA, INDC(NDS)-0833, 2021)."], "caution": "Some of these results are doubtful; see the notes after them.", "values": {"sites": {"Ca": {"Vzz_1e21_V_per_m2": 2.9, "asymmetry": 0.0, "isotope": "43Ca", "quadrupole_coupling_size_MHz": 2.86, "highest_NQR_line_MHz": 0.612}, "La": {"Vzz_1e21_V_per_m2": 3.93, "asymmetry": 0.84, "Vzz_axis": "at right angles to c", "isotope": "139La", "quadrupole_coupling_size_MHz": 19.6, "highest_NQR_line_MHz": 3.88}, "Rh": {"Vzz_1e21_V_per_m2": 2.44, "asymmetry": 0.06}}}, "structure": {"cell": {"a": 8.037, "c": 3.917}, "sites": [["Ca", "2a", 0, 0, 0], ["La", "4h", 0.1549, 0.6549, 0.5], ["Rh", "4g", 0.3555, 0.8555, 0]], "relaxed_in": "r²SCAN", "starting_structure": "a calculated one from the Alexandria database"}, "ground_state": {"method": "r²SCAN", "program": "dft", "energy_above_hull_meV_per_atom": 70, "magnetic_order": "none"}, "notes_on_the_results": {"notes": ["At Ca and Rh, a coarser mesh of k-points may change the gradient by up to a quarter, or by 0.04 × 10²¹ V/m² where it is small.", "Where the asymmetry is near 1, Vzz's sign and axis say little."]}, "run_times": {"this_property": ["r²SCAN single point with electric field gradients (10 atoms, 1,500 k-points): 19 s on 16 vCPUs (AMD EPYC).", "r²SCAN single point with electric field gradients (10 atoms, 704 k-points): 38 s on 4 vCPUs (AMD EPYC).", "Together these used 7.6 vCPU-minutes."]}}